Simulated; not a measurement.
{"formula": "Zn3P2", "space_group": "P4_2/nmc", "property": "sound speeds, the Debye temperature, and rough estimates of the thermal conductivity", "method": {"name": "Christoffel's equation for sound, starting from the crystal as relaxed in r²SCAN+D4", "program": "dft", "run_in": "r²SCAN+D4", "by_quantity": ["Debye temperature, longitudinal speed of sound, transverse speed of sound: r²SCAN+D4, from the elastic constants"], "in_general": "The elastic constants, from strained cells in the ground state's own method, give the speeds and the Debye temperature. Cahill's model gives the conductivity of a glass, and Slack's formula a rough one for the crystal, with no scattering calculated and the anharmonicity guessed from Poisson's ratio. In our test on 51 measured crystals, with r²SCAN's elastic constants, Slack's was typically off by a factor of 2.6, either way. The ground state's own program gives the stresses. Our own scripts fit the elastic constants to them, and apply the published formulas."}, "values": {"longitudinal_sound_speed_of_a_polycrystal_in_km/s": 5.23, "shear_sound_speed_of_a_polycrystal_in_km/s": 2.91, "Debye_mean_of_the_sound_speeds_in_km/s": 3.22, "highest_sound_speed_in_any_direction_in_km/s": 5.48, "lowest_sound_speed_in_any_direction_in_km/s": 2.53, "acoustic_impedance_of_a_polycrystal_in_MRayl": 24.9, "Debye_temperature_from_the_elastic_constants_in_K": 366, "least_lattice_thermal_conductivity_at_300_K_by_Cahill's_model_in_W/(m_K)": 0.81, "lattice_thermal_conductivity_at_300_K_by_Slack's_formula_in_W/(m_K)": 2.2}, "structure": {"origin_choice": 2, "cell": {"a": 7.995, "c": 11.284}, "sites": [["Zn", "8g", 0.25, 0.0321, 0.1347], ["Zn", "8g", 0.25, 0.5028, 0.3964], ["Zn", "8g", 0.25, 0.5325, 0.8574], ["P", "4c", 0.75, 0.25, 0.0028], ["P", "4d", 0.25, 0.25, 0.4957], ["P", "8f", 0.0035, 0.9965, 0.25]], "relaxed_in": "r²SCAN+D4", "starting_structure": "a measured one from the Crystallography Open Database"}, "notes_on_the_results": {"notes": ["Sound, from the elastic constants by the DFT code's r²SCAN+D4: in a polycrystal 5.23 km/s lengthwise and 2.91 in shear, from a bulk modulus of 76.6 GPa, a shear modulus of 40.1 GPa and a density of 4.75 g/cm³. Its acoustic impedance is 24.9 MRayl.", "The three waves' speeds in km/s are 5.47, 3.09 and 2.53 along a; 4.93, 3.09 and 3.09 along c. Over all directions they range from 2.53 to 5.48.", "Debye temperature: 366 K, from a mean speed of 3.22 km/s, which is over the single crystal's directions and weights the slowest waves most.", "Cahill's model gives 0.81 W/(m K) at 300 K for the conductivity that its lattice would have as a glass, which is roughly the least that it could have.", "Slack's formula gives 2.2 W/(m K) at 300 K, for 40 atoms in the primitive cell and a Grüneisen parameter of 1.64, which is only guessed from Poisson's ratio, 0.28. No scattering of phonons was calculated.", "A scan of these strained cells with the program dftd4 found no sharp step in D4."]}, "run_times": {"this_calculation": ["r²SCAN+D4 relaxation in a fixed cell for the elastic constants, 5 runs (40 atoms, 72 k-points): from 75 s (2 steps) to 7.5 min (7 steps) on 16 vCPUs, summing to 17 min.", "r²SCAN+D4 single point for the elastic constants (40 atoms, 72 k-points): 38 s on 16 vCPUs (AMD EPYC).", "dftd4, D4 dispersion coefficients under strain (40 atoms): 1 s on 4 vCPUs (AMD EPYC).", "Together these used 4.8 vCPU-hours."]}}